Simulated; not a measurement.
{"formula": "Mo2IrB2", "space_group": "Immm", "property": "relaxed structure and formation energy", "method": {"name": "r²SCAN", "program": "dft", "known_error": "On alloys and other crystals with few anions or none in our tests, it missed measured formation enthalpies by 0.05 eV per atom and volumes by 1.5% on average. Its competing phases and elements may have used any of our builds. Put on one zero, their energies agreed within 0.13 meV per atom in nine of ten, but about one magnetic run in fifty ended in another state."}, "notes": ["A learned potential took the relaxation's first steps, and DFT finished it. No distortion of lower symmetry was looked for, except any that an order of spins or orbitals brings, so the crystal may be unstable against one.", "The values with spin–orbit coupling rest on a further run, with no atom moved. All the others leave it out.", "The hull is built from a list of measured and predicted phases of these elements, in the same method. Most of those were relaxed by a learned potential and then loosely by DFT, which in a few left the potential's cell as it was.", "In our tests the cohesive energies of 22 transition metals missed by 0.4 eV per atom on average, and a compound carries its elements' errors in proportion.", "The states at the Fermi level are averaged over about 0.1 eV.", "The formation energy is relative to bcc Mo, fcc Ir and α-rhombohedral B."], "structure": {"cell": {"a": 3.237, "b": 4.729, "c": 7.364}, "sites": [["Mo", "4i", 0, 0, 0.3054], ["Ir", "2b", 0, 0.5, 0.5], ["B", "4g", 0, 0.3112, 0]], "relaxed_in": "r²SCAN", "before_relaxation": {"source": "a guess, made by putting other elements into another crystal's structure, and relaxing or resizing it with learned potentials", "space_group": "Immm", "cell": {"a": 3.217, "b": 4.708, "c": 7.486}, "sites": [["Mo", "4i", 0, 0, 0.3043], ["Ir", "2b", 0, 0.5, 0.5], ["B", "4g", 0, 0.3103, 0]]}}, "values": {"formation_energy_eV_per_atom": -0.422, "energy_above_hull_meV_per_atom": 49, "cohesive_energy_eV_per_atom": 6.58, "band_gap_eV": 0.0, "states_at_fermi_level_per_eV_per_atom": 0.45, "unenhanced_sommerfeld_coefficient_mJ_per_K2_per_mol_of_atoms": 1.05, "density_g_per_cm3": 11.95, "volume_Å3_per_atom": 11.27, "magnetic_order": "none", "formation_energy_with_spin_orbit_eV_per_atom": -0.419, "band_gap_with_spin_orbit_eV": 0.0, "states_at_fermi_level_with_spin_orbit_per_eV_per_atom": 0.45, "dimensions_of_bonding": 3, "is_polar": false, "nearest_neighbours_Å": {"B–B": 1.79, "Ir–B": 2.19, "Mo–B": 2.34}, "neighbours": {"Mo": "6 B (4 at 2.34 and 2 at 2.69 Å), 4 Ir (2 at 2.76 and 2 at 2.77 Å) and 7 Mo (1 at 2.87, 4 at 2.98 and 2 at 3.24 Å)", "Ir": "4 B at 2.19 Å and 8 Mo (4 at 2.76 and 4 at 2.77 Å)", "B": "1 B at 1.79 Å, 2 Ir at 2.19 Å and 6 Mo (4 at 2.34 and 2 at 2.69 Å)"}, "shortest_distances_of_other_pairs_Å": {"Ir–Ir": 3.24}, "lowest_mixture_of_other_formulas": [{"formula": "MoB", "space_group": "I4_1/amd", "share_of_atoms": 0.633, "formation_energy_eV_per_atom": -0.525, "structure_is_from": "the Materials Project"}, {"formula": "MoIr3", "space_group": "P6_3/mmc", "share_of_atoms": 0.2, "formation_energy_eV_per_atom": -0.36, "structure_is_from": "the Materials Project"}, {"formula": "Mo2Ir3B5", "space_group": "Imm2", "share_of_atoms": 0.167, "formation_energy_eV_per_atom": -0.399, "structure_is_by_analogy": true}], "energy_above_that_mixture_meV_per_atom": 49}, "measured": ["Measured on B2Mo2Ir (Pnnm): volume 11.20 Å³/atom (diffraction)."], "notes_on_the_results": {"notes": ["Another structure of this formula, a measured one (COD 1510720) in space group Pnnm, lies 6 meV per atom below the crystal. That structure has a formation energy of −0.428 eV per atom and 11.2 Å³ per atom, and is listed with 20 atoms in its primitive cell. On its own mesh of k-points, that structure's gap is zero in r²SCAN.", "The relaxed crystal is itself among the listed phases, one built by analogy with a form of Mo₂CoB₂.", "No lower state came from starting with parallel spins."]}, "run_times": {"relaxation_and_ground_state": ["The learned potential PET-MAD, first guess at the structure, which DFT may not use (5 atoms): 19 s on 4 vCPUs (AMD EPYC).", "r²SCAN single point, 5 runs (5 atoms): from 5 s (576 k-points, light settings) to 11 s (1,600 k-points) on 4 vCPUs (Intel Xeon), summing to 39 s.", "r²SCAN relaxation (5 atoms, 648 k-points, 5 steps): 12 s on 4 vCPUs (Intel Xeon).", "r²SCAN single point with band energies (5 atoms, 864 k-points, bands at 555 k-points): 18 s on 4 vCPUs (Intel Xeon).", "r²SCAN single point with density of states (5 atoms, 360 k-points, 2,880-point k-mesh for the density of states): 12 s on 4 vCPUs (Intel Xeon).", "r²SCAN+SOC single point with density of states (5 atoms, 360 k-points, 2,880-point k-mesh for the density of states): 14 s on 16 vCPUs (Intel Xeon).", "Together these used 10 vCPU-minutes."]}}